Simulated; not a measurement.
{"formula": "Sr11InSb9", "space_group": "Iba2", "property": "refractive index and optical absorption", "method": {"name": "r²SCAN+rVV10 by independent particles, moved to HSE06's gap, without excitons, local fields, phonons or spin–orbit coupling", "program": "dft", "known_error": "In our tests on 54 crystals with direct gaps over 1.2 eV, it missed the refractive index measured below the gap by 3% on average, while Abbe numbers were about a quarter too high, and absorption near the edge was often only half the measured."}, "notes": ["Local fields, which are strong in a molecule or a molecular ion, would lower the index most along its bonds, and can halve the birefringence. If p, d or f levels of Sb form a band edge, spin–orbit coupling mixes them, which can brighten a weak or forbidden transition, though not one that parity forbids, and can shrink the spread between polarisations.", "The onsets share the error of HSE06's gap. In our tests on 150 semiconductors to which it gave 1 to 4 eV, HSE06 missed the measured gap by 0.3 eV on average, and was up to about 1 eV too narrow in ionic ones.", "Coordinates of k are in the reciprocal axes of the conventional cell.", "The remaining notes are on the crystal's structure and ground state.", "Without spin–orbit coupling, a narrow gap in r²SCAN+rVV10 of a compound of Sb, Te, Hg or Tl can be too wide as well as too narrow."], "caution": "Some of these results are doubtful; see the notes after them.", "structure": {"cell": {"a": 12.423, "b": 13.13, "c": 17.573}, "sites": [["Sr", "4a", 0, 0, 0], ["Sr", "8c", 0.0734, 0.2777, 0.0219], ["Sr", "8c", 0.0902, 0.2727, 0.3381], ["Sr", "8c", 0.1589, 0.1739, 0.6797], ["Sr", "8c", 0.1835, 0.4464, 0.5514], ["Sr", "8c", 0.1855, 0.442, 0.8098], ["In", "4a", 0, 0, 0.2862], ["Sb", "4b", 0, 0.5, 0.4286], ["Sb", "8c", 0.0339, 0.396, 0.1828], ["Sb", "8c", 0.1291, 0.1164, 0.1767], ["Sb", "8c", 0.1464, 0.1385, 0.8684], ["Sb", "8c", 0.1766, 0.1782, 0.4974]], "relaxed_in": "r²SCAN+rVV10", "starting_structure": "a measured one from the Crystallography Open Database"}, "values": {"refractive_index_at_long_wavelengths": 3.27, "electronic_permittivity": 10.7, "refractive_index_at_589_nm": 4.27, "refractive_index_at_589_nm_by_polarisation": {"along a": 4.06, "along b": 4.69, "along c": 4.03}, "birefringence_at_long_wavelengths": 0.161, "birefringence_at_589_nm": 0.663, "abbe_number": null, "onset_of_direct_absorption_at_1_per_μm_eV": 1.56, "onset_above_band_gap_eV": 0.16, "onset_of_direct_absorption_at_10_per_μm_eV": 1.75, "direct_absorption_at_589_nm_per_μm": 23, "efficiency_of_an_ideal_solar_cell_0.5_μm_thick_by_direct_absorption_percent": 27.4}, "ground_state": {"method": "r²SCAN+rVV10", "program": "dft", "energy_above_hull_meV_per_atom": 0, "magnetic_order": "none"}, "notes_on_the_results": {"notes": ["Every transition is moved up by 0.20 eV, which makes the least direct gap 1.48 eV, as in HSE06. The band gap in HSE06 is 1.40 eV, and without phonons nothing is absorbed between the two.", "The transition across r²SCAN+rVV10's least direct gap, at the zone-boundary point k = (0.5, 0.5, 0), is weak: its Kane energy 2|p|²/m is 0.03 eV, as a mean over polarisations (0.09 along a, 0.01 along b and 0.00 along c). The first transition at that point whose mean Kane energy is 1 eV or more lies 0.59 eV higher.", "Some polarisation reaches 1 per μm at 1.54 eV, and at 1.64 eV all of them do, a spread of 0.10 eV. By axis, it is first reached at 1.54 eV along a, 1.64 eV along b and 1.54 eV along c.", "Up to 8 eV, the mean ε₂, smoothed, has a peak of 15 at 2.5 eV.", "Light of 589 nm lies above the direct gap, so the index there is the real part of a complex one, which we haven't tested and which can change fast with the wavelength. The mean index doesn't rise from 656 nm to 486, where it is 4.28 and 3.79, so it has no Abbe number.", "Sunlight (AM1.5G) offers 32.9 mA/cm² above the band gap of 1.40 eV, of which a film 500 nm thick on a mirror, with no reflection at its front, absorbs 27.1 by direct transitions. With only the radiative loss of a perfect absorber with that gap, a film's efficiency would be 27.4%.", "Spin–orbit coupling, which is left out, narrows the least direct gap by 0.11 eV, and may move the onsets by as much."]}, "run_times": {"this_property": ["HSE06 single point with band energies (42 atoms, 4 k-points, bands at 3 k-points): 1.9 min on 32 vCPUs (AMD EPYC).", "r²SCAN+rVV10 single point with independent-particle optics, 2 runs (42 atoms, 16 k-points): 1.9 min (1 k-point for the optics, 179 empty bands) and 32 min (354 empty bands) on 16 vCPUs (AMD EPYC).", "Together these used 10 vCPU-hours."]}}